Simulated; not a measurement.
{"formula": "La2Ni3CuSn4", "space_group": "P-4m2", "property": "Bader charges", "method": {"name": "r²SCAN, with Bader's analysis of the density", "program": "our DFT code", "known_error": "In our tests on over 100 crystals, our DFT code's and VASP's mean charges of an element differed by 0.01 e in the median, and by about 0.3 e at most, in perchlorates, where our DFT code's match a calculation with all the electrons."}, "notes": ["Sites are numbered by element in the order of the structure's list, and are given only where an element's atoms differ by 0.05 e or more.", "A Bader charge is not an oxidation state: in a salt it's usually smaller, and in an alloy it also counts how the atoms share the space.", "Our own script averages the atoms' charges, and gives any maximum of the density on a bond between two like atoms of a non-metal or metalloid to those atoms.", "Electrons between the atoms, as in an electride, count as an atom's unless the density has a maximum there.", "The values leave out spin–orbit coupling."], "structure": {"cell": {"a": 4.475, "c": 10.255}, "sites": [["La", "2g", 0, 0.5, 0.2416], ["Ni", "1a", 0, 0, 0], ["Ni", "2g", 0, 0.5, 0.6243], ["Cu", "1b", 0.5, 0.5, 0], ["Sn", "1c", 0.5, 0.5, 0.5], ["Sn", "1d", 0, 0, 0.5], ["Sn", "2g", 0, 0.5, 0.8716]], "relaxed_in": "r²SCAN", "starting_structure": "a calculated one from the Alexandria database"}, "values": {"mean_charges_e": {"La": 1.53, "Ni": -0.62, "Cu": -0.37, "Sn": -0.2}, "charges_of_unlike_sites_e": {"Ni1": -0.52, "Ni2": -0.67, "Sn1": -0.07, "Sn2": -0.08, "Sn3": -0.33}, "mean_basin_volumes_Å3": {"La": 22.6, "Ni": 17.0, "Cu": 16.3, "Sn": 23.3}}, "ground_state": {"method": "r²SCAN", "program": "our DFT code", "energy_above_hull_meV_per_atom": 4, "magnetic_order": "none"}, "run_times": {"this_property": ["Our DFT code, r²SCAN single point with Bader charges (10 atoms, 432 k-points): 59 s on 4 vCPUs (AMD EPYC)."]}}